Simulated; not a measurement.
{"formula": "NbOBr3", "space_group": "P-42_1m", "property": "refractive index and optical absorption", "method": {"name": "r²SCAN+rVV10 by independent particles, moved to HSE06's gap, without excitons, local fields, phonons or spin–orbit coupling", "program": "dft", "known_error": "In our tests on 54 crystals with direct gaps over 1.2 eV, it missed the refractive index measured below the gap by 3% on average, while Abbe numbers were about a quarter too high, and absorption near the edge was often only half the measured."}, "notes": ["Local fields would lower the index and the absorption most for light polarised perpendicular to its chains.", "The onsets share the error of HSE06's gap. In our tests on 25 oxides of early transition metals to which it gave 2 to 4 eV, HSE06 missed the measured gap, mostly an edge of absorption, by 0.4 eV on average, and was usually too wide.", "The remaining notes are on the crystal's structure and ground state.", "The gap of a halide in r²SCAN+rVV10 is typically 25 to 35% too narrow, by our tests."], "caution": "Some of these results are doubtful; see the notes after them.", "structure": {"cell": {"a": 11.576, "c": 3.884}, "sites": [["Nb", "4e", 0.1255, 0.6255, 0.204], ["O", "4e", 0.1153, 0.6153, 0.7458], ["Br", "4e", 0.3933, 0.8933, 0.7381], ["Br", "8f", 0.1058, 0.8346, 0.2532]], "relaxed_in": "r²SCAN+rVV10", "starting_structure": "a calculated one from the Materials Project"}, "values": {"refractive_index_at_long_wavelengths": 2.27, "electronic_permittivity": 5.16, "refractive_index_at_589_nm": 2.45, "refractive_index_at_589_nm_by_polarisation": {"across c": 2.54, "along c": 2.26}, "birefringence_at_long_wavelengths": 0.199, "birefringence_at_589_nm": 0.287, "abbe_number": 8.0, "onset_of_direct_absorption_at_1_per_μm_eV": 3.15, "onset_above_band_gap_eV": 0.18, "onset_of_direct_absorption_at_10_per_μm_eV": 3.27, "direct_absorption_at_589_nm_per_μm": 0, "efficiency_of_an_ideal_solar_cell_0.5_μm_thick_by_direct_absorption_percent": 3.2}, "ground_state": {"method": "r²SCAN+rVV10", "program": "dft", "energy_above_hull_meV_per_atom": 0, "magnetic_order": "none"}, "notes_on_the_results": {"notes": ["Every transition is moved up by 0.74 eV, which makes the least direct gap 2.97 eV, as in HSE06. That is also its band gap.", "The transition across r²SCAN+rVV10's least direct gap, at Γ, is weak: its Kane energy 2|p|²/m is 0.02 eV, as a mean over polarisations (0.04 across c and 0.00 along c). That is summed over the 2 transitions within about 0.03 eV of the lowest. The first transition at that point whose mean Kane energy is 1 eV or more lies 0.30 eV higher.", "Some polarisation reaches 1 per μm at 3.13 eV, and at 3.24 eV all of them do, a spread of 0.11 eV. By axis, it is first reached at 3.13 eV across c and 3.24 eV along c.", "Up to 10 eV, the mean ε₂, smoothed, has peaks of 7.1 at 3.8 eV, 5.1 at 6.2 eV and 3.0 at 8.6 eV.", "Sunlight (AM1.5G) offers 2.0 mA/cm² above the band gap of 2.97 eV, of which a film 500 nm thick on a mirror, with no reflection at its front, absorbs 1.3. With only the radiative loss of a perfect absorber with that gap, a film's efficiency would be 3.2%.", "Spin–orbit coupling, which is left out, narrows the band gap by 0.05 eV, and may move the onsets by as much."]}, "run_times": {"this_property": ["HSE06 single point with band energies (20 atoms, 20 k-points, bands at 4 k-points): 41 s on 16 vCPUs (AMD EPYC).", "r²SCAN+rVV10 single point with independent-particle optics, 2 runs (20 atoms, 32 k-points): 49 s (1 k-point for the optics, 56 empty bands) and 14 min (114 empty bands) on 4 vCPUs (AMD EPYC).", "Together these used 70 vCPU-minutes."]}}